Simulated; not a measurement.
{"material": "amorphous Ta₂O₅", "defect": "interstitial Mg", "method": "These results are calculated by density functional theory, in the hybrid HSE06 unless a key names another functional. The film is modelled by 6 periodic cells, with no surface, which were chosen from 8 for a low energy and a wide gap. First the learned potential PET-MAD-S 1.6 quenched them from the melt at about 70 K/ps, with springs to keep hot anions from pairing. r²SCAN then aged each by keeping whichever of over 100 local disturbances lowered it, and r²SCAN+rVV10 relaxed it to zero stress. Plain r²SCAN then relaxed its atoms once more. Each site is a random hollow of a cell. The film only relaxes about the defect, and isn't melted or annealed with it, so an impurity that was there during growth may be bonded otherwise. The search can move the defect by a bond or more, and to another place at each charge. Our plane-wave PAW DFT code relaxed each charge at fixed volume and spin, first in r²SCAN (500 eV) from distorted starts and from the neighbouring charges' structures, and then in HSE06 (450 eV) from the best of those, at Γ. Spin–orbit coupling and zero-point motion are left out. Charged cells have Kumagai and Oba's correction, and vertical levels that of Gake et al., both in our own code, with the film's dielectric constants from perturbation theory in r²SCAN, at Γ in one to three of its cells.", "known_error": "In our tests, mostly on vacancies, H and main-group guests in oxides and nitrides, a site's thermodynamic level in HSE06 moved by 0.05 eV in VASP at the same structures (root mean square), by 0.2 in a cell four times as large, and by 0.2 with 60% more starts, which moved a mean of six sites by 0.1. Most hardly moved, and a few by 1 eV or more. Those starts moved HSE06's vertical levels by 0.4 eV, and formation energies in both HSE06 and r²SCAN by 0.2, apart from two sites in Si₃N₄. Where we compared them, HSE06's gaps of such cells lay from about 1.5 eV under measured ones (SiO₂ and AlN) to about 1 over (Nb₂O₅), so whether a level near an edge is in a real film's gap isn't settled.", "check_against_measurements": "In HSE06, eleven vertical levels in amorphous oxides were 0.9 eV from measured absorption, photoemission and detrapping energies (root mean square), which misses our bar of 0.6, though an absorption also has the attraction that these leave out. The error in a change was 1.2 eV, against 2.1 for predicting none. HSE06's thermodynamic levels in two silicate glasses failed against redox potentials in melts: under 80% of pairs were in order, and changes were worse than predicting none. A melt compensates each charge and these cells don't, and the errors follow the defect's charge, by about 1 eV for each unit.", "definitions": "A level is the Fermi level at which two relaxed charges are equal in energy, whatever barrier lies between them. A vertical level keeps the atoms of its first charge, and has no attraction between electron and hole. Each method's edges are its own highest filled and lowest empty levels of the same cell with nothing added. They can be tail states, and they and the film's own traps can lie on the miscoordinated atoms that a fast quench leaves. U is the level at which a charge gains an electron less that at which it loses one. It is given only at sites where every carrier is on or beside the defect, and the spin on the Mg changes in both steps with no bond between anions made or broken, so its mean needn't be the difference of the mean levels. A carrier counts as spread if under about half of it lies in a sphere of 15 atoms' volume. So small a cell can't hold a shallow, hydrogen-like state. A state with no unpaired electron is spin-restricted. Each method has its own state of each charge, which is the lowest that it found, except that one with a spread carrier has to be 0.7 eV lower to count, and one with a carrier trapped elsewhere 0.5 eV. Charges that weren't tried can be lower, as the film itself can trap further carriers. A bond is any contact within 0.45 Å of the covalent radii's sum that no third atom bridges at over 80°. Formation energies have the Fermi level at the method's own valence edge, and exchange atoms with hcp Mg. They leave out what the glass itself gained, where undoing the defect shows a gain. If the Mg held all the change, its formal valence would be the charge. An atom's spin or share is that in its Voronoi cell.", "charges_tried": ["+2", "+1", "0"], "site": "6 of 6", "place_angstrom": [8.13, 5.09, 5.78], "the_host_cells_atoms_by_number_of_bonds_in_r2scan": {"O": {"2": 54, "3": 21}, "Ta": {"4": 1, "5": 9, "6": 18, "7": 2}}, "structure_before_relaxing_made_from_the_r2scan_host": {"lattice_angstrom": [[11.771, -0.259, -0.158], [-0.258, 11.714, 0.072], [-0.147, 0.063, 10.835]], "positions_angstrom": {"O1": [6.88, 5.65, 2.78], "O2": [3.8, 0.93, 8.19], "O3": [10.75, 1.14, 3.87], "O4": [6.19, 8.53, 7.12], "O5": [8.62, 11.17, 3.33], "O6": [0.07, 5.25, 7.31], "O7": [11.25, 5.93, 4.68], "O8": [5.7, 2.17, 9.89], "O9": [7.59, 6.25, 7.73], "O10": [4.79, 5.9, 7.98], "O11": [0.36, 3.97, 9.86], "O12": [8.88, 4.71, 0.42], "O13": [8.34, 9.63, 6.53], "O14": [4.68, 4.22, 3.54], "O15": [10.03, 8.7, 3.91], "O16": [6.92, 3.32, 1.42], "O17": [3.72, 3.0, 0.75], "O18": [0.02, 7.33, 10.18], "O19": [7.99, 8.76, 2.0], "O20": [2.47, 4.02, 6.28], "O21": [2.38, 10.32, 9.46], "O22": [5.54, 10.63, 3.24], "O23": [1.29, 1.76, 7.26], "O24": [2.24, 11.01, 6.67], "O25": [1.93, 5.25, 3.95], "O26": [4.18, 1.75, 5.39], "O27": [5.2, 10.63, 8.81], "O28": [0.22, 9.36, 5.98], "O29": [8.71, 3.28, 3.51], "O30": [5.91, 9.42, 0.52], "O31": [2.63, 3.12, 8.89], "O32": [11.24, 0.87, 9.79], "O33": [4.19, 6.58, 5.5], "O34": [7.0, 7.18, 4.82], "O35": [10.67, 11.43, 1.7], "O36": [6.95, 1.12, 4.34], "O37": [3.32, 9.97, 1.47], "O38": [2.08, 2.46, 3.25], "O39": [4.24, 0.28, 0.14], "O40": [1.94, 1.11, 10.06], "O41": [7.75, 3.27, 7.35], "O42": [1.88, 0.48, 1.67], "O43": [-0.07, 3.37, 5.35], "O44": [5.27, 11.01, 6.23], "O45": [9.28, 1.61, 5.73], "O46": [8.77, 1.92, 9.84], "O47": [9.37, 9.86, 0.3], "O48": [9.12, 7.62, 10.1], "O49": [10.74, 8.2, 1.55], "O50": [4.25, 6.86, 3.08], "O51": [7.81, 0.35, 7.66], "O52": [9.7, 5.87, 2.59], "O53": [6.9, 6.97, 10.6], "O54": [10.74, 9.3, 8.57], "O55": [1.86, 6.74, 6.01], "O56": [1.03, 7.52, 3.08], "O57": [8.87, 1.57, 1.63], "O58": [0.51, 10.06, 0.28], "O59": [6.21, 4.84, 5.71], "O60": [0.43, 10.75, 3.52], "O61": [9.99, 5.4, 8.98], "O62": [2.64, 8.86, 4.65], "O63": [4.86, 3.24, 7.58], "O64": [4.79, 1.31, 2.74], "O65": [1.16, 0.84, 4.98], "O66": [9.68, 7.58, 6.49], "O67": [11.65, 2.16, 1.5], "O68": [6.76, 0.35, 0.83], "O69": [10.55, 11.29, 6.5], "O70": [6.91, 4.48, 9.39], "O71": [3.49, 8.67, 7.61], "O72": [2.02, 6.32, 8.67], "O73": [3.15, 11.3, 4.21], "O74": [10.78, 2.15, 7.67], "O75": [7.52, 9.66, 9.23], "Ta76": [7.51, 8.73, 10.9], "Ta77": [8.28, 4.61, 2.24], "Ta78": [7.33, 2.0, 0.21], "Ta79": [5.55, 5.86, 4.2], "Ta80": [9.51, 9.79, 2.37], "Ta81": [8.82, 1.89, 7.7], "Ta82": [6.67, 10.31, 7.66], "Ta83": [0.74, 2.27, 9.05], "Ta84": [7.74, 7.66, 6.42], "Ta85": [3.79, 2.84, 2.63], "Ta86": [1.61, 10.39, 4.97], "Ta87": [8.26, 5.8, 9.72], "Ta88": [5.14, 0.19, 4.53], "Ta89": [2.67, 7.04, 4.08], "Ta90": [10.46, 1.18, 0.57], "Ta91": [0.7, 1.01, 3.05], "Ta92": [11.39, 1.3, 5.82], "Ta93": [3.27, 2.45, 6.86], "Ta94": [0.82, 4.99, 5.5], "Ta95": [3.26, 6.86, 7.36], "Ta96": [0.15, 5.69, 9.08], "Ta97": [8.71, 1.35, 3.82], "Ta98": [3.45, 10.6, 8.03], "Ta99": [10.39, 9.36, 6.75], "Ta100": [3.81, 2.0, 9.96], "Ta101": [5.1, 10.8, 1.44], "Ta102": [10.8, 8.6, 10.43], "Ta103": [10.94, 7.14, 3.25], "Ta104": [6.14, 4.61, 7.6], "Ta105": [2.13, 10.98, 0.42], "Mg106": [8.13, 5.09, 5.78]}}, "gap_in_hse06_ev": 4.88, "gap_in_r2scan_ev": 3.79, "levels": [{"charges": "+2/+1", "above_valence_edge_in_hse06_ev": 4.4, "below_conduction_edge_in_hse06_ev": 0.48, "above_valence_edge_in_r2scan_ev": 3.59, "notes_on_hse06": ["Here the spin changes on the atoms beside the Mg, and hardly on the Mg itself."]}, {"charges": "+1/0", "above_valence_edge_in_hse06_ev": 4.66, "below_conduction_edge_in_hse06_ev": 0.22, "above_valence_edge_in_r2scan_ev": 3.7, "notes_on_hse06": ["Here a carrier lies mainly on the film's atoms beyond the defect's first neighbours at charge 0, in a trap that the film has anyway or that the defect made."]}], "vertical_levels": [{"from_charge": "+1", "to_charge": "+2", "above_valence_edge_in_hse06_ev": 3.47, "below_conduction_edge_in_hse06_ev": 1.41}], "states_in_hse06": [{"charge": "+2", "unpaired_electrons": 0, "lowest_of_the_charges_tried_at_fermi_levels": "below 4.40 eV", "formation_energy_in_r2scan_ev": -7.83, "correction_included_in_hse06_ev": 0.51, "bonds_of_the_added_Mg": "O at 1.98, O at 2.01, O at 2.04, O at 2.20, O at 2.41, O at 2.51 Å", "unpaired_electrons_tried_in_either_method": [0], "starts": {"HSE06": 2, "r²SCAN": 7}, "largest_force_ev_per_angstrom": 0.017, "relaxed_positions_of_atoms_that_moved_over_0.15_angstrom": {"O14": [4.79, 4.13, 3.71], "O26": [4.39, 1.76, 5.48], "O36": [6.93, 1.34, 4.42], "O41": [7.48, 3.06, 7.13], "O44": [5.47, 10.97, 6.09], "O63": [4.85, 3.34, 7.44], "O70": [7.03, 4.4, 9.33], "Mg106": [6.11, 2.87, 5.43]}}, {"charge": "+1", "unpaired_electrons": 1, "carriers": "on or beside the defect", "lowest_of_the_charges_tried_at_fermi_levels": "above 4.40 eV and below 4.66 eV", "formation_energy_in_r2scan_ev": -4.24, "correction_included_in_hse06_ev": 0.24, "bonds_of_the_added_Mg": "O at 1.96, O at 2.00, O at 2.00, O at 2.01 Å", "atoms_with_most_spin": [{"atom": "Ta97", "spin": 0.56, "from_the_added_atom_angstrom": 2.9, "bonds": "O at 1.93, O at 1.96, O at 2.01, O at 2.06, O at 2.17, O at 2.23 Å"}], "other_minima": [{"uncorrected_energy_over_this_in_hse06_ev": -0.07, "unpaired_electrons": 1, "carriers": "some trapped elsewhere in the film"}, {"uncorrected_energy_over_this_in_hse06_ev": 0.1, "unpaired_electrons": 1, "carriers": "some trapped elsewhere in the film"}], "unpaired_electrons_tried_in_either_method": [1], "starts": {"HSE06": 3, "r²SCAN": 18}, "largest_force_ev_per_angstrom": 0.035, "relaxed_positions_of_atoms_that_moved_over_0.15_angstrom": {"O5": [8.59, 11.02, 3.3], "O29": [8.5, 3.37, 3.66], "O36": [6.96, 1.3, 4.45], "O41": [7.64, 3.18, 7.18], "O64": [4.76, 1.46, 2.84], "Ta97": [8.71, 1.21, 3.67], "Mg106": [7.26, 3.14, 5.22]}}, {"charge": "0", "unpaired_electrons": 2, "carriers": "some trapped elsewhere in the film", "lowest_of_the_charges_tried_at_fermi_levels": "above 4.66 eV", "formation_energy_in_r2scan_ev": -0.54, "bonds_of_the_added_Mg": "O at 1.96, O at 2.00, O at 2.00, O at 2.01 Å", "atoms_with_most_spin": [{"atom": "Ta97", "spin": 0.55, "from_the_added_atom_angstrom": 2.9, "bonds": "O at 1.93, O at 1.95, O at 2.00, O at 2.06, O at 2.17, O at 2.23 Å"}, {"atom": "Ta83", "spin": 0.49, "from_the_added_atom_angstrom": 6.5, "bonds": "O at 1.95, O at 1.97, O at 1.98, O at 2.01, O at 2.14, O at 2.14 Å"}, {"atom": "Ta96", "spin": 0.12, "from_the_added_atom_angstrom": 6.4, "bonds": "O at 1.83, O at 1.86, O at 1.96, O at 1.97, O at 2.03 Å"}], "other_minima": [{"uncorrected_energy_over_this_in_hse06_ev": 0.09, "unpaired_electrons": 0}], "unpaired_electrons_tried_in_either_method": [0, 2], "starts": {"HSE06": 3, "r²SCAN": 21}, "largest_force_ev_per_angstrom": 0.026, "relaxed_positions_of_atoms_that_moved_over_0.15_angstrom": {"O5": [8.6, 11.02, 3.33], "O29": [8.5, 3.37, 3.67], "O32": [11.23, 0.7, 9.78], "O36": [6.95, 1.3, 4.47], "O41": [7.65, 3.2, 7.18], "O42": [1.91, 0.38, 1.8], "O64": [4.73, 1.47, 2.89], "Ta97": [8.71, 1.21, 3.67], "Mg106": [7.26, 3.14, 5.22]}}]}